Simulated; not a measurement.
{"formula": "GdCoSi", "space_group": "P4/nmm", "property": "surface energy and work function", "of": {"face": "(0 0 1)", "termination": "Gd, with Si at 1.04 Å beneath it as cut"}, "method": {"name": "r²SCAN on a slab", "program": "dft", "known_error": "In our r²SCAN tests on four faces of Fe and Ni, work functions were 0.25 to 1.0 eV too low, and Fe's mean surface energy matched measurement; other magnets' are untested."}, "notes": ["The slab was started in the crystal's magnetic order, and no other was tried at the face.", "The surface stress is rough: in our test on one face of a metal, it went from 0.8 to 1.9 N/m with the mesh and the thickness.", "The moments are sizes, for each element's outermost atoms, however deep those lie. Each is within a sphere whose radius is about 0.4 of its atom's shortest bond, so a change in that bond at the face changes the value by that alone.", "The cut breaks 26.3 Gd–Gd (3.65 Å) and 13.2 Gd–Si (3.43 Å) bonds per nm², for the two new faces together.", "The slab is bare and stoichiometric. A learned potential (PET-OMat, with Tb for Gd) chose its cut and starting positions, from which r²SCAN relaxed it. A reconstruction may have been missed, and no other thickness was tried.", "The remaining notes are on the crystal's structure and ground state.", "r²SCAN can choose the wrong magnetic order in a metal."], "values": {"surface_energy_J_per_m2": 0.69, "work_function_eV": 2.82, "tensile_surface_stress_averaged_over_directions_N_per_m": 0.7, "outer_atoms_move_out_from_slab_middle_A": {"Gd": -0.09}, "moment_within_spheres_of_topmost_atoms_μB": {"Gd": 7.12}, "their_moment_within_spheres_in_the_crystal_μB": {"Gd": 7.21}}, "structure": {"origin_choice": 2, "cell": {"a": 3.897, "c": 6.926}, "sites": [["Gd", "2c", 0.25, 0.25, 0.3276], ["Co", "2a", 0.75, 0.25, 0], ["Si", "2c", 0.25, 0.25, 0.8231]], "relaxed_in": "r²SCAN", "starting_structure": "a calculated one from the Materials Project", "slab": {"atoms": 12, "thickness_A": 13.9, "surface_cell": {"a": 3.9, "b": 3.9, "gamma": 90.0}}}, "ground_state": {"method": "r²SCAN", "program": "dft", "energy_above_hull_meV_per_atom": 0, "magnetic_order": "antiferromagnetic"}, "run_times": {"this_property": ["The learned potential PET-OMat, first guess at the structure, which DFT may not use (12 atoms): 11 s on 4 vCPUs (AMD EPYC).", "The learned potential PET-OMat, screening and relaxations of candidate slabs, 2 runs (at most 96 atoms): 83 s (1 face) and 99 s (12 faces) on 16 vCPUs.", "r²SCAN relaxation in a fixed cell (12 atoms, 100 k-points, spin-polarised, cell with vacuum, 6 steps): 58 s on 4 vCPUs (Intel Xeon 6975P-C).", "r²SCAN single point, 2 runs (12 atoms, spin-polarised): 63 s (196 k-points, cell with vacuum) and 80 s (980 k-points) on 4 vCPUs (Intel Xeon).", "r²SCAN relaxation in a fixed cell (72 atoms, 20 k-points, spin-polarised, cell with vacuum, 6 steps): 12 min on 16 vCPUs (AMD EPYC).", "r²SCAN single point, 2 runs (spin-polarised): 64 s (12 atoms, 924 k-points) and 9.5 min (72 atoms, 28 k-points, cell with vacuum) on 16 vCPUs (AMD EPYC).", "Together these used 7.2 vCPU-hours.", "These runs were for 2 cuts of its faces together."]}}